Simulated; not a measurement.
{"formula": "C14H12N2O5S", "space_group": "P2_1", "property": "Bader charges", "method": {"name": "r²SCAN+rVV10, with Bader's analysis of the density", "program": "our DFT code", "known_error": "In our tests on over 100 crystals, our DFT code's and VASP's mean charges of an element differed by 0.01 e in the median, and by about 0.3 e at most, in perchlorates, where our DFT code's match a calculation with all the electrons."}, "notes": ["Sites are numbered by element in the order of the structure's list, and are given only where an element's atoms differ by 0.05 e or more.", "A Bader charge is not an oxidation state: in a salt it's usually smaller, and in an alloy it also counts how the atoms share the space.", "Our own script averages the atoms' charges, and gives any maximum of the density on a bond between two like atoms of a non-metal or metalloid to those atoms.", "The remaining notes are on the crystal's structure and ground state.", "In a crystal of molecules, the gap in r²SCAN+rVV10 was typically 35 to 45% narrower than by G₀W₀ in our tests."], "values": {"mean_charges_e": {"C": 0.1, "H": 0.12, "O": -0.99, "N": -0.51, "S": 3.12}, "charges_of_unlike_sites_e": {"C1": 1.5, "C2": 0.01, "C3": -0.02, "C4": 0.03, "C5": 0.0, "C6": -0.22, "C7": 0.0, "C8": -0.01, "C9": 0.22, "C10": 0.02, "C11": 0.01, "C12": -0.02, "C13": -0.03, "C14": -0.03, "H1": 0.51, "H2": 0.12, "H3": 0.06, "H4": 0.13, "H5": 0.08, "H6": 0.12, "H7": 0.02, "H8": 0.02, "H9": 0.1, "H10": 0.11, "H11": 0.05, "H12": 0.06, "O1": -1.2, "O2": -1.37, "O3": -1.39, "O4": -0.48, "O5": -0.49, "N1": -1.41, "N2": 0.38}, "mean_basin_volumes_Å3": {"C": 10.2, "H": 5.9, "O": 16.1, "N": 10.2, "S": 5.7}}, "structure": {"cell": {"a": 10.515, "b": 5.077, "c": 12.501, "beta": 102.55}, "sites": [["C", "2a", 0.0343, -0.048, 0.2851], ["C", "2a", 0.1268, 0.236, 0.4413], ["C", "2a", 0.1261, 0.1668, 0.333], ["C", "2a", 0.2059, 0.4376, 0.4921], ["C", "2a", 0.207, 0.2992, 0.2757], ["C", "2a", 0.2484, 0.3309, 0.8669], ["C", "2a", 0.2769, 0.6661, 0.0252], ["C", "2a", 0.2926, 0.2162, 0.7802], ["C", "2a", 0.285, 0.5662, 0.4334], ["C", "2a", 0.2873, 0.5, 0.326], ["C", "2a", 0.313, 0.5451, 0.9265], ["C", "2a", 0.4014, 0.3176, 0.7491], ["C", "2a", 0.4217, 0.643, 0.8922], ["C", "2a", 0.4645, 0.5344, 0.8042], ["H", "2a", 0.0383, 0.0516, 0.1223], ["H", "2a", 0.0633, 0.134, 0.485], ["H", "2a", 0.1725, 0.6867, 1.0176], ["H", "2a", 0.2052, 0.4957, 0.5751], ["H", "2a", 0.2071, 0.2487, 0.1915], ["H", "2a", 0.24, 0.0517, 0.7366], ["H", "2a", 0.3136, 0.5438, 0.0974], ["H", "2a", 0.3225, 0.8592, 0.0407], ["H", "2a", 0.351, 0.606, 0.2838], ["H", "2a", 0.4334, 0.232, 0.6802], ["H", "2a", 0.4725, 0.8101, 0.9359], ["H", "2a", 0.4531, 0.1198, 0.2225], ["O", "2a", 0.0207, 0.3176, 0.6582], ["O", "2a", 0.0782, -0.0487, 0.84], ["O", "2a", 0.097, 0.2331, 0.0048], ["O", "2a", 0.3673, 0.8325, 0.5818], ["O", "2a", 0.4294, 0.9079, 0.4306], ["N", "2a", 0.0144, 0.911, 0.1729], ["N", "2a", 0.3667, 0.7839, 0.4859], ["S", "2a", 0.1013, 0.2042, 0.8909]], "relaxed_in": "r²SCAN+rVV10", "starting_structure": "a measured one from the Crystallography Open Database"}, "ground_state": {"method": "r²SCAN+rVV10", "program": "our DFT code", "energy_above_hull_meV_per_atom": 328, "magnetic_order": "none"}, "notes_on_the_results": {"notes": ["The remaining notes are on the crystal's structure and ground state.", "Its volume ends 8% smaller than in the measured structure from which it began. The calculation leaves out thermal and zero-point expansion."]}, "run_times": {"this_property": ["Our DFT code, r²SCAN+rVV10 single point with Bader charges (68 atoms, 60 k-points): 45 s on 16 vCPUs (AMD EPYC)."]}}